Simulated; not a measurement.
{"formula": "In", "space_group": "I4/mmm", "property": "surface energy and work function", "of": {"face": "(1 1 0)", "termination": "In, with In at 2.32 Å beneath it as cut"}, "method": {"name": "r²SCAN on a slab", "program": "dft", "known_error": "In our r²SCAN tests, work functions were 0.2 eV too low on average and up to 0.7 (37 faces of 16 crystals), and five elements' mean surface energies within 21% of measurement; compounds' are untested."}, "notes": ["The surface stress is rough: in our test on one face of a metal, it went from 0.8 to 1.9 N/m with the mesh and the thickness.", "The cut breaks 35.3 In–In (3.29 to 3.37 Å) bonds per nm², for the two new faces together.", "The slab is bare and stoichiometric. A learned potential (PET-OMat) chose its cut and starting positions, from which r²SCAN relaxed it. A reconstruction may have been missed, and no other thickness was tried."], "caution": "Some of these results are doubtful; see the notes after them.", "values": {"surface_energy_J_per_m2": 0.39, "work_function_eV": 4.03, "tensile_surface_stress_averaged_over_directions_N_per_m": 0.9, "outer_atoms_move_out_from_slab_middle_A": {"In": -0.09}}, "measured": ["The measured work function is 4.12 eV, on a polycrystal (quoted by Tran et al., arXiv:1902.07811, 2019).", "A measured value depends on the face, and on how clean and flat the surface was.", "Measured on In (I4/mmm): mean surface energy 0.63 J/m² (generally measured just below the melting point).", "Measured on In (I4/mmm): mean surface energy 0.674 J/m² (high temperature, near melting point).", "Measured on In (tetragonal, I4/mmm): work function 4.12 eV.", "Measured on In (tetragonal, In type, I4/mmm): work function 4.08 eV."], "structure": {"cell": {"a": 3.286, "c": 4.871}, "sites": [["In", "2a", 0, 0, 0]], "relaxed_in": "r²SCAN", "starting_structure": "a measured one from the Crystallography Open Database", "slab": {"atoms": 7, "thickness_A": 16.3, "surface_cell": {"a": 3.37, "b": 3.37, "gamma": 92.7}}}, "ground_state": {"method": "r²SCAN", "program": "dft", "energy_above_hull_meV_per_atom": 0, "magnetic_order": "none"}, "notes_on_the_results": {"notes": ["The atoms of so soft a crystal can stay where the learned potential left them, with forces under the limit, so the outer atoms' moves are unsure.", "Another cut of this face gives 0.45 J/m²."]}, "run_times": {"this_property": ["The learned potential PET-OMat, screening and relaxations of candidate slabs, 3 runs (at most 112 atoms): from 18 s (1 face) to 51 s (12 faces) on 16 vCPUs, summing to 88 s.", "r²SCAN relaxation in a fixed cell, 3 runs (cell with vacuum): from 21 s (7 atoms, 121 k-points, 3 steps) to 3.0 min (14 atoms, 66 k-points, 7 steps) on 16 vCPUs, summing to 3.8 min.", "r²SCAN relaxation in a fixed cell (6 atoms, 121 k-points, cell with vacuum, 3 steps): 13 s on 4 vCPUs (AMD EPYC).", "r²SCAN single point, 7 runs: from 11 s (1 atom, 6,936 k-points) to 47 s (2 atoms, 4,284 k-points) on 4 vCPUs (AMD EPYC), summing to 2.2 min.", "r²SCAN single point (14 atoms, 153 k-points, cell with vacuum): 53 s on 16 vCPUs (AMD EPYC).", "Together these used 1.8 vCPU-hours.", "These runs were for 4 cuts of its faces together."]}}